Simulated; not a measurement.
{"formula": "AgInS2", "space_group": "R-3m", "property": "thermal expansion", "method": {"name": "the quasi-harmonic approximation to first order (Grüneisen's relation), by finite displacements in r²SCAN", "program": "The DFT code for the forces and stresses, with our own scripts for the phonons and their sums", "known_error": "In our test of r²SCAN on 31 insulators without moments, mostly simple and all bonded in three dimensions, the mean coefficient near 300 K was typically 9% from the measured one, and nine in ten were within 20%, while the seven whose axes were compared, all uniaxial, were typically 1 × 10⁻⁶/K off along an axis and 4 at worst, which a crystal that expands more may exceed."}, "notes": ["The phonons are frozen waves at 7 special wavevectors, in supercells of up to 16 atoms, with the crystal pulled and pushed by up to 0.8%.", "The modes and the stiffness are kept as at 0 K, so above 300 K a real crystal's coefficient usually rises further than these do.", "The listed modes are at the volume of 0 K, and their Grüneisen parameters are for pressure from all sides. A single mode's is less sure than a group's, above all at a low frequency.", "Left out are defects, melting and other changes of phase, and any anharmonicity beyond the modes' shift with strain.", "A mean coefficient is over the directions, and at one temperature unless a range is named. The bulk moduli are Reuss's bound. Those at 0 and 300 K are the static lattice's at those temperatures' volumes, so they have only the softening that comes from swelling. The modes are grouped by frequency, and their Grüneisen parameters are weighted by heat capacity. Those, the thermal pressures and any compliances are at the volume of 0 K with zero-point motion, and the mean coefficient is the thermal pressure over three times the modulus there.", "Wavevectors q are in the reciprocal axes of the conventional cell.", "The remaining notes are on the crystal's structure and ground state.", "The measured crystal that matches it was made under high pressure, and may be only metastable at normal pressure.", "A real form can lie above another if it is made at high pressure or temperature. DFT can also misrank two forms, as r²SCAN puts rutile above anatase, and hcp Co above bcc.", "r²SCAN puts Cu's and Ag's filled d levels too high, so such a compound's gap is typically 0.6 to 1.1 eV too narrow, and can close."], "caution": "Some of these results are doubtful; see the notes after them.", "structure": {"cell": {"a": 3.787, "c": 19.266}, "sites": [["Ag", "3a", 0, 0, 0], ["In", "3b", 0, 0, 0.5], ["S", "6c", 0, 0, 0.2442]], "relaxed_in": "r²SCAN", "starting_structure": "a calculated one from the Materials Project"}, "values": {"mean_linear_expansion_at_300_K_1e-6_per_K": 21, "expansion_by_axis_at_300_K_1e-6_per_K": {"a": 14.0, "b": 14.0, "c": 35}, "thermal_pressure_by_axis_at_300_K_MPa_per_K": {"a": 4.4, "b": 4.4, "c": 5.1}, "compliances_at_0_K_per_TPa": {"S11 + S12": 7.71, "S13": -3.87, "S33": 13.6}, "mean_linear_expansion_by_temperature_1e-6_per_K": {"100 K": 16.7, "200 K": 20, "300 K": 21, "400 K": 21, "500 K": 22, "700 K": null, "1000 K": null, "1300 K": null}, "mean_linear_expansion_from_300_to_1000_K_1e-6_per_K": null, "fully_quasi_harmonic_expansion_at_300_K_1e-6_per_K": null, "mean_gruneisen_parameter_at_300_K": 2.38, "mean_frequency_by_half_of_the_modes_cm-1": {"lower": 77, "upper": 218}, "gruneisen_parameter_by_half_of_the_modes": {"lower": 3.0, "upper": 1.8}, "part_of_mean_expansion_by_half_of_the_modes_1e-6_per_K": {"lower": 13.6, "upper": 7.5}, "thermal_pressure_at_300_K_MPa_per_K": 4.7, "zero_point_swelling_percent_of_volume": 0.56, "volume_at_300_K_Å3_per_atom": 20.35, "density_at_300_K_g_per_cm3": 5.85, "static_bulk_modulus_GPa": 76, "bulk_modulus_at_0_K_GPa": 74, "bulk_modulus_at_300_K_GPa": 69, "heat_capacity_at_constant_pressure_at_300_K_J_per_K_mol_atoms": 24.7, "specific_heat_at_300_K_J_per_g_K": 0.345, "calculated_wavevectors": [{"at": "q = (1/4, 0, 1/4)", "percent_of_zone": 12.5, "modes_as_cm-1_and_gruneisen_parameter": [[42, 4.1], [46, 2.0], [60, 4.4], [74, 2.5], [94, 3.0], [116, 1.5], [139, 3.2], [176, 2.28], [193, 2.15], [237, 1.38], [261, 1.04], [269, 1.34]]}, {"at": "q = (0, 1/4, 1/2)", "percent_of_zone": 12.5, "modes_as_cm-1_and_gruneisen_parameter": [[47, 5.4], [48, 4.1], [61, 3.7], [64, 2.4], [91, 3.2], [117, 1.2], [141, 3.1], [179, 2.26], [182, 2.16], [221, 1.51], [263, 1.17], [278, 1.22]]}, {"at": "q = (0, 1/4, 5/4)", "percent_of_zone": 12.5, "modes_as_cm-1_and_gruneisen_parameter": [[40, 3.0], [44, 5.4], [65, 3.9], [69, 2.7], [89, 3.1], [119, 1.7], [120, 3.3], [192, 2.16], [198, 2.11], [219, 1.53], [258, 1.16], [272, 1.19]]}, {"at": "q = (1/4, 0, 1)", "percent_of_zone": 12.5, "modes_as_cm-1_and_gruneisen_parameter": [[36, 1.5], [40, 4.0], [65, 2.8], [76, 3.5], [95, 3.1], [114, 3.5], [118, 1.9], [190, 2.17], [204, 2.09], [241, 1.47], [253, 1.08], [262, 1.22]]}, {"at": "q = (1/4, 1/4, 3/4)", "percent_of_zone": 25.0, "modes_as_cm-1_and_gruneisen_parameter": [[50, 3.9], [54, 4.6], [73, 3.3], [83, 1.7], [109, 1.2], [134, 1.0], [163, 2.5], [198, 2.05], [212, 1.85], [240, 1.61], [261, 1.3], [268, 1.35]]}, {"at": "q = (1/4, 1/4, 0)", "percent_of_zone": 12.5, "modes_as_cm-1_and_gruneisen_parameter": [[49, 4.3], [54, 4.1], [73, 3.4], [83, 1.8], [110, 1.3], [136, 1.1], [137, 2.8], [214, 1.64], [219, 2.09], [252, 1.6], [258, 1.43], [261, 1.19]]}, {"at": "q = (1/4, 1/4, 3/2)", "percent_of_zone": 12.5, "modes_as_cm-1_and_gruneisen_parameter": [[50, 3.5], [52, 5.1], [73, 3.2], [83, 1.8], [108, 1.1], [132, 1.0], [185, 2.33], [194, 2.26], [198, 1.83], [226, 1.59], [263, 1.26], [272, 1.37]]}]}, "measured": ["Measured on AgInS2 (chalcopyrite, I-42d): bulk modulus 54.1 GPa.", "Measured on AgInS2 (chalcopyrite, I-42d): density 5 g/cm³ (low-temperature form).", "Measured on AgInS2 (chalcopyrite, I-42d): density 5 g/cm³ (X-ray).", "Measured on AgInS2 (chalcopyrite, I-42d): density 4.97 g/cm³.", "Measured: volume 19.76 Å³/atom (diffraction)."], "ground_state": {"method": "r²SCAN", "program": "dft", "energy_above_hull_meV_per_atom": 44, "magnetic_order": "none"}, "notes_on_the_results": {"notes": ["As a check, a set that samples the zone more coarsely (2 special wavevectors, in supercells of up to 16 atoms) gives a mean coefficient of 21.7 × 10⁻⁶/K and a mean Grüneisen parameter of 2.46, both at 300 K. Along an axis the two sets' coefficients differ by up to 1.9 × 10⁻⁶/K. Both sets were chosen by the learned potentials PET-OMAD and PET-MAD, which give 24.6 and 20.6 × 10⁻⁶/K for the mean coefficient at 300 K, on structures that the potentials relaxed and DFT didn't.", "By 700 K its length along an axis has changed by over 1.7%, beyond which this first-order theory isn't trusted. At face value, and if the crystal stays solid, its mean coefficients in 10⁻⁶/K are 21.7 at 700 K, 21.8 at 1000 K, 21.8 at 1300 K and an average of 21.6 from 300 to 1000 K, none of which is counted as a result.", "The full quasi-harmonic approximation, which lets the crystal soften as it swells, gives 25.7 × 10⁻⁶/K, which differs by over 15%, and so isn't counted as a result. In our test on alkali halides it was 30 to 60% above measurement in PBEsol, and 10 to 25% in r²SCAN, while the first-order value was within 10% in both. Here the full approximation takes each frequency as a straight line in the strain. In our test on seven cubic crystals, a fifth to a third of its rise over the first-order value came from that simplification.", "In the coarser set of wavevectors, the Grüneisen parameters of the groups of modes differ by up to 0.11, and their mean frequencies by up to 1%.", "No mode at these wavevectors has a negative Grüneisen parameter.", "In DFT the crystal has no imaginary mode at the wavevectors that were calculated for these numbers, near the volume that zero-point motion gives it. It is stable throughout the zone in the learned potentials PET-OMAD and PET-MAD, on structures that the potentials relaxed and DFT didn't. But in the learned potential PET-OMat, which relaxes the structure in place of DFT, the crystal has an imaginary mode of 16i cm⁻¹ at rest or under a slight strain. None of the distortions that DFT tried, which a separate search in learned potentials chose and which were frozen in with nothing relaxed, lowers its energy by as much as 0.3 meV per atom. If it has a very soft mode after all, so few wavevectors miss what that adds.", "A separate calculation of its harmonic spectrum, by frozen waves, found no imaginary mode at its own wavevectors.", "The remaining notes are on the crystal's structure and ground state.", "The crystal lies 44 meV per atom above another structure of this formula, a measured one (COD 1509402) in space group I-42d."]}, "run_times": {"this_property": ["The learned potential PET-OMAD, relaxation, and quasi-harmonic phonons in supercells (4-atom unit cell): 41 s on 4 vCPUs (AMD EPYC).", "The learned potential PET-MAD, relaxation, and quasi-harmonic phonons in supercells (4-atom unit cell): 56 s on 4 vCPUs (AMD EPYC).", "The learned potential PET-OMat, relaxation, and quasi-harmonic phonons in supercells (4-atom unit cell): 29 s on 4 vCPUs (Intel Xeon).", "The learned potential PET-MAD, search for soft phonons and shears in small supercells, with nothing relaxed (4-atom unit cell, 18 irreducible q-points): 43 s on 4 vCPUs (AMD EPYC).", "The learned potential PET-OMat, search for soft phonons and shears in small supercells, with nothing relaxed (4-atom unit cell, 18 irreducible q-points): 21 s on 4 vCPUs (Intel Xeon).", "r²SCAN single point, 19 runs: from 6 s (4 atoms, 864 k-points) to 17 s (12 atoms, 200 k-points) on 4 vCPUs (AMD EPYC), summing to 2.8 min.", "r²SCAN single point, 117 runs (16 atoms): from 11 s (169 k-points) to 39 s (192 k-points) on 16 vCPUs, summing to 48 min.", "r²SCAN single point (4 atoms, 864 k-points): 8 s on 4 vCPUs (AMD EPYC).", "Together these used 13 vCPU-hours."]}}